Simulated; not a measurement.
{"formula": "CaMn2O4", "space_group": "Pbcm", "property": "relaxed structure and ground state", "method": {"name": "MS2", "program": "VASP 6.6.1", "in_general": "The crystal is relaxed with density functional theory in VASP, a plane-wave PAW code, using MS2, a meta-GGA functional, with spin. DFT starts from a learned potential's guess (PET-MAD or PET-OMat) where that lies near the starting structure, and from the starting structure too where the guess goes far. A few collinear magnetic orders are tried wherever a moment survives, and the relaxation keeps the starting symmetry unless such an order lowers it. All this is at 0 K, for perfectly ordered crystals, without zero-point energy, spin–orbit coupling, a Hubbard U or long-range dispersion forces. VASP gives the energies, forces and stresses, and our own optimiser moves the atoms and the cell, with the stress corrected for the finite cutoff. In our tests, runs on one structure settled in states up to 0.17 eV per atom apart, and volumes were up to 8% too small."}, "values": {"volume_Å3_per_atom": 10.85, "density_g_per_cm3": 4.68, "formation_energy_eV_per_atom": -2.331, "band_gap_eV": 2.12, "least_direct_gap_eV": 2.12, "magnetic_order": "antiferromagnetic", "net_spin_moment_μB_per_formula_unit": 0.0, "largest_atomic_spin_moment_μB": 3.1}, "structure": {"cell": {"a": 3.171, "b": 9.918, "c": 9.658}, "sites": [["Ca", "4d", 0.1796, 0.1475, 0.25], ["Mn", "8e", 0.3014, 0.613, 0.5681], ["O", "4c", 0.0854, 0.25, 0], ["O", "4d", 0.3099, 0.8169, 0.25], ["O", "8e", 0.3043, 0.5274, 0.1079]], "relaxed_in": "MS2", "starting_structure": "a measured one from the Crystallography Open Database", "before_relaxation": {"space_group": "Pbcm", "cell": {"a": 3.149, "b": 9.98, "c": 9.66}, "sites": [["Ca", "4d", 0.185, 0.15, 0.25], ["Mn", "8e", 0.292, 0.613, 0.567], ["O", "4c", 0.099, 0.25, 0], ["O", "4d", 0.31, 0.814, 0.25], ["O", "8e", 0.295, 0.5263, 0.1085]]}}, "measured": ["Measured at 280 K: a = 3.149 Å, b = 9.980 Å and c = 9.660 Å (Zouari et al., Journal of Alloys and Compounds, 2003; COD 9012372). The relaxed volume is 0.1% larger. In the measured cell, the relaxed fractional coordinates put every atom within 0.05 Å of its measured place."], "notes_on_the_results": {"notes": ["Relaxed CaMn₂O₄: space group Pbcm, 28 atoms in the primitive cell, 10.85 Å³ per atom, 4.68 g/cm³", "Neighbours: Ca has 8 O at 2.29 to 2.64 Å [1 more O at 3.31 Å]. Mn has 6 O (4 at 1.89 to 1.94 and 2 at 2.40 to 2.46 Å) [MnO₆ octahedron, uneven bonds, angles 81 to 94°]. O1 has 4 Mn (2 at 1.94 and 2 at 2.46 Å, the nearest two 102° apart) and 2 Ca at 2.64 Å. O2 has 2 Mn at 1.89 Å (137° apart) and 2 Ca at 2.29 and 2.33 Å. O3 has 3 Mn (1 at 1.90, 1 at 1.91 and 1 at 2.40 Å, the nearest two 99° apart) and 2 Ca at 2.38 and 2.45 Å. The shortest Mn–Mn distance is 2.89 Å, Ca–Mn 3.15 Å and Ca–Ca 3.17 Å.", "Formation energy: −2.331 eV per atom, from fcc Ca (space group Fm-3m), antiferromagnetic distorted δ-Mn (space group I4/mmm, not its usual form) and O₂ molecules.", "Magnetism: antiferromagnetic, with no net moment. Spins are opposed in all of the Mn–Mn pairs at 2.89 Å and in all at 3.02 Å. The pairs that O bridges at over 140° are Mn–O–Mn at 4.38 Å (167°), all parallel. The moments within atomic spheres, whose radii are about 0.4 of each atom's shortest bond and so grow with it, are Mn ±3.10, O3 ±0.04 μB.", "This is the lowest state found from 25 collinear starts. On the structure relaxed from parallel spins, rougher runs with fewer k-points give the states these energies in meV per Mn, by the share of Mn–Mn pairs that are opposed: this order (all at 2.89 Å, all at 3.09 Å, all at 3.16 Å, none at 3.20 Å, all at 3.50 Å and none at 4.42 Å), −74; none at 2.89 Å, all at 3.09 Å, all at 3.16 Å, all at 3.20 Å, all at 3.50 Å and none at 4.42 Å, −58; all at 2.89 Å, all at 3.09 Å, all at 3.16 Å, none at 3.20 Å, none at 3.50 Å and none at 4.42 Å, −57; all at 2.89 Å, none at 3.09 Å, none at 3.16 Å, all at 3.20 Å, all at 3.50 Å and none at 4.42 Å, −53; all at 2.89 Å, all at 3.09 Å, none at 3.16 Å, all at 3.20 Å, all at 3.50 Å and all at 4.42 Å, −53; parallel, 0. With each relaxed and with the full k-points, this state lies 80 meV per Mn below parallel spins. The list leaves out further states, from −49 up.", "Band gap (MS2): 2.12 eV, direct. That is in the zone of the magnetic cell, which is twice as large as the crystal's primitive cell and folds its bands."]}, "run_times": {"this_calculation": ["The learned potential PET-OMat, first guess at the structure, which DFT may not use (28 atoms): 10 s on 4 vCPUs (AMD EPYC).", "VASP, MS2 single point, 7 runs (28 atoms, spin-polarised, light settings): from 14 min to 20 min (both of those: 20 k-points) on 4 vCPUs (AMD EPYC), summing to 1.9 h.", "VASP, MS2 single point, 23 runs (spin-polarised): from 6.3 min (28 atoms, 20 k-points, light settings) to 85 min (56 atoms, 45 k-points) on 16 vCPUs (AMD EPYC), summing to 7.0 h.", "The learned potential PET-OMat, finite-difference Hessian to precondition DFT's relaxation, 3 runs: from 10 s to 12 s (both of those: 28 atoms) on 4 vCPUs (AMD EPYC), summing to 34 s.", "VASP, MS2 relaxation, 2 runs (28 atoms, 20 k-points, spin-polarised): 38 min (4 steps) and 46 min (6 steps) on 16 vCPUs (AMD EPYC).", "VASP, MS2 relaxation (56 atoms, 12 k-points, spin-polarised, 5 steps): 77 min on 32 vCPUs (AMD EPYC).", "VASP, MS2 single point with band energies (56 atoms, 45 k-points, bands at 58 k-points, spin-polarised): 2.5 h on 32 vCPUs (AMD EPYC).", "Together these used 262 vCPU-hours."]}}